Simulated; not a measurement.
{"material": "amorphous SiO₂/largely crystalline HfO₂ with an oxide layer of 75% Ti and 25% Be", "family": "dipole layers between amorphous silica and largely crystalline hafnia", "design": {"dopant": "Ti", "codopant": "Be", "share": 25}, "added_cations_1e14_per_cm2": {"Be": 1.81, "Ti": 5.44}, "method": "Learned potentials made this structure. NEP89 quenched the two films, and PET-MAD relaxed them, and then, with every mass set to 25 u, melted the middle of the stack at 5000 K, held it at 3200 K for 4.5 ps, cooled it to 1400 K in 9 ps and then to 100 K, and relaxed it. r²SCAN at 500 eV (PAW, Γ point, dipole correction) then relaxed it for up to 12 steps, towards 0.12 eV/Å. Atoms tagged 0 stayed where the potentials put them, and those tagged 2 moved as one body. The undoped stacks' and crystalline oxides' values were calculated beforehand in the DFT code, with the same PAW files. A threshold shift is the vacuum step of a blank, which is the same stack with a layer of HfO₂, less this stack's.", "check_against_measurements": "This method missed its check: for six elements, differences between mean shifts were 0.32 V off, where 0.25 was allowed and predicting no change gives 0.44. That supports a large change's direction, and not its size. The other quantities are unchecked. No measured shift was compared for Be. Measured with Ti alone, in other stacks: about +0.25 V for 1 nm of its oxide (Maeng et al., Applied Physics Letters 96, 082905, 2010).", "limits": "There is no silicon channel, gate metal or fixed charge, and the layer was put at the interface by hand. The potentials have no explicit long-range electrostatics. PET-MAD's energies favour large dipoles more than r²SCAN's do, so it probably exaggerates differences between layers. The slab's free faces can set its gap. The melt's height is fixed by an assumed volume for each oxide, which the added thickness mostly repeats.", "note": "This is one small glass. Its step scatters from glass to glass by 0.6 to 1.2 V, depending on the layer, so only the mean of many is a prediction. A state's shares are as the DFT code divides it among the atoms, and another division would give other shares.", "zero_of_the_shifts": "The blank only adds HfO₂ to HfO₂, which should shift nothing, yet its vacuum step lies 0.26 ± 0.05 V from that of the stack with no layer, for an unknown cause. So the zero of these shifts is unsure by about that much, and those from the blank were mostly more negative than the measured ones. This layer's mean shift is negative from the blank and positive from the stack with no layer, so the calculation doesn't show which way it moves a threshold.", "threshold_shift_of_all_cells_V": {"mean": -0.066, "standard_error": 0.066, "cells": 126, "mean_from_the_stack_with_no_layer": 0.199}, "r2SCAN": {"vacuum_step_hafnia_less_silica_eV": 0.327, "slab_gap_eV": 2.472, "highest_filled_state_shares": {"Si": 0.0, "O": 0.95, "Hf": 0.05, "Ti": 0.0, "Be": 0.0}, "lowest_empty_state_shares": {"Si": 0.0, "O": 0.2, "Hf": 0.02, "Ti": 0.78, "Be": 0.0}, "threshold_shift_V": -0.724, "largest_force_left_eV_per_angstrom": 0.071, "dopants": {"Be": {"effective_coordination_number": 3.09, "oxygen_bond_angstrom": 1.564, "share_of_its_oxygens_on_Si": 0.67, "share_of_its_oxygens_on_Hf": 0.5}, "Ti": {"effective_coordination_number": 4.87, "oxygen_bond_angstrom": 1.912, "share_of_its_oxygens_on_Si": 0.35, "share_of_its_oxygens_on_Hf": 0.65}}, "Si_O_Si_bridges": 41, "oxygens_on_one_Si": 14, "O_O_bonds": 0}, "structure_from_the_learned_potentials": {"cell_angstrom": [10.5, 10.5, 30.0], "elements": "Si O O Si Si Si Si O O Si Si O Si O O O O O O Si O O Si O O O O Si O Si O Si O O O O O O Si O O O Si O Si O Si Si O Si O Si Si O O Si O O O O O O O Si O Si O O O O O O O O O O Hf O O O O O O Hf Hf O Hf Hf Hf Hf O Hf O O Hf Hf Hf O O O O O O Hf Hf O O O O O O O Hf O O Hf O O O O O Hf O Hf O O O O O O O Hf O Hf O Hf Hf O O O Hf O Hf Hf O O O O Ti O O Ti O Ti Ti O Be O O O O Ti O Be O Ti", "tags": "1110011111001010100011011001101010001010101110000111001010011011011101011112112112111111121112112111212211211121221112212111221212211211211122111111111111111111111111", "positions_angstrom": [[7.458, 10.241, 12.789], [4.362, 4.261, 14.655], [3.083, 1.569, 10.041], [3.596, 3.694, 6.87], [5.059, 10.08, 8.69], [7.922, 4.495, 12.409], [1.67, 5.841, 12.973], [6.151, 0.234, 11.899], [1.406, 2.409, 11.745], [2.206, 1.048, 11.369], [6.963, 6.134, 8.457], [6.933, 4.547, 8.748], [10.045, 9.795, 11.227], [4.485, 0.013, 5.479], [5.406, 6.881, 14.088], [4.47, 0.942, 7.994], [3.503, 0.606, 12.37], [0.477, 1.61, 8.137], [4.698, 9.013, 7.542], [1.615, 8.083, 7.329], [1.556, 4.714, 14.182], [9.91, 6.035, 9.65], [4.222, 6.594, 6.823], [1.151, 5.059, 11.665], [8.022, 3.574, 11.046], [10.227, 4.294, 7.479], [6.672, 10.283, 8.856], [4.696, 10.059, 11.707], [6.58, 9.111, 15.66], [5.058, 1.201, 6.476], [6.37, 4.142, 12.888], [3.952, 9.093, 6.078], [9.804, 0.066, 9.864], [4.401, 7.62, 5.542], [2.312, 8.982, 6.12], [0.42, 6.954, 7.256], [0.853, 7.152, 13.349], [8.428, 6.353, 7.755], [4.101, 2.911, 9.806], [5.656, 6.439, 7.565], [1.154, 10.266, 11.499], [4.059, 3.789, 8.417], [10.009, 9.289, 15.583], [3.449, 3.89, 10.944], [7.167, 3.232, 9.688], [4.502, 2.638, 6.026], [7.608, 0.792, 7.957], [0.862, 3.185, 7.954], [8.03, 2.126, 8.829], [8.816, 6.847, 10.592], [0.281, 0.098, 14.964], [1.812, 3.796, 10.937], [9.959, 5.845, 7.995], [2.048, 3.235, 6.854], [9.613, 8.227, 11.024], [10.395, 0.1, 8.391], [7.33, 7.004, 9.825], [1.39, 3.783, 9.381], [3.802, 5.15, 6.221], [4.414, 9.787, 10.132], [4.113, 2.521, 20.194], [8.996, 0.065, 7.528], [8.757, 4.318, 13.8], [4.049, 7.497, 13.443], [0.916, 9.347, 8.13], [5.749, 3.47, 14.218], [5.681, 2.628, 10.081], [4.107, 10.486, 15.096], [6.688, 1.162, 6.641], [3.231, 6.279, 12.755], [2.917, 7.122, 7.738], [8.364, 5.998, 11.93], [3.954, 7.641, 21.204], [1.843, 3.154, 17.046], [9.484, 7.545, 20.794], [6.999, 0.236, 24.521], [5.104, 5.745, 15.94], [10.492, 7.813, 18.091], [8.929, 6.012, 22.88], [1.599, 3.386, 19.726], [2.512, 8.313, 17.726], [10.193, 3.972, 22.139], [2.47, 2.061, 14.782], [8.742, 0.822, 18.305], [10.398, 3.981, 18.46], [7.398, 6.797, 18.447], [6.404, 3.052, 17.984], [6.013, 5.783, 19.662], [0.404, 2.317, 21.144], [5.527, 5.812, 23.39], [9.579, 2.346, 19.588], [5.894, 2.25, 21.382], [5.079, 9.93, 17.469], [3.84, 9.404, 23.348], [1.205, 6.608, 16.99], [0.054, 5.873, 21.552], [7.866, 7.59, 22.174], [4.184, 10.39, 20.552], [7.399, 0.54, 14.181], [1.692, 0.777, 19.98], [6.911, 4.814, 24.364], [9.814, 5.246, 19.733], [0.631, 7.513, 22.644], [5.759, 9.855, 23.33], [3.121, 7.219, 19.47], [7.16, 8.51, 20.564], [7.673, 2.679, 22.431], [6.514, 6.073, 21.593], [2.468, 0.303, 17.324], [4.053, 5.383, 19.871], [2.251, 2.475, 22.265], [1.715, 5.897, 18.707], [3.003, 0.547, 22.093], [6.325, 7.883, 23.5], [10.289, 5.173, 16.588], [8.782, 8.097, 18.994], [6.729, 1.332, 19.444], [6.644, 0.268, 21.713], [4.885, 4.099, 22.367], [4.632, 7.612, 16.54], [3.773, 6.544, 23.892], [3.208, 4.071, 21.275], [1.562, 8.491, 20.115], [1.106, 9.727, 18.59], [8.808, 9.27, 22.792], [10.152, 0.804, 22.236], [7.324, 1.408, 16.94], [9.164, 2.399, 24.47], [4.432, 8.654, 12.393], [2.1, 5.638, 21.858], [4.72, 1.29, 22.917], [6.064, 0.59, 15.643], [9.385, 9.731, 16.994], [8.441, 0.928, 23.351], [6.51, 3.824, 19.884], [10.487, 9.246, 21.628], [8.565, 4.055, 23.565], [7.373, 9.458, 18.279], [9.719, 9.956, 19.65], [8.987, 8.416, 14.712], [2.723, 7.671, 22.648], [1.718, 9.602, 22.396], [5.929, 9.9, 19.811], [2.902, 2.036, 18.563], [8.499, 3.601, 17.504], [5.138, 7.796, 18.972], [3.054, 8.161, 14.572], [2.974, 5.584, 16.271], [2.589, 3.937, 15.396], [6.713, 3.776, 15.512], [7.131, 8.654, 12.896], [0.92, 1.532, 15.914], [4.624, 2.254, 17.468], [3.659, 9.347, 16.503], [7.253, 7.86, 14.539], [10.09, 2.705, 15.452], [3.696, 1.224, 14.181], [0.156, 1.218, 17.612], [5.604, 4.943, 17.701], [0.809, 8.279, 15.702], [5.191, 1.95, 14.198], [8.956, 4.048, 15.662], [8.969, 10.459, 12.236], [1.545, 8.01, 14.364], [6.988, 6.671, 16.019], [6.257, 8.08, 17.361]]}, "structure_after_r2SCAN": {"cell_angstrom": [10.5, 10.5, 30.0], "elements": "Si O O Si Si Si Si O O Si Si O Si O O O O O O Si O O Si O O O O Si O Si O Si O O O O O O Si O O O Si O Si O Si Si O Si O Si Si O O Si O O O O O O O Si O Si O O O O O O O O O O Hf O O O O O O Hf Hf O Hf Hf Hf Hf O Hf O O Hf Hf Hf O O O O O O Hf Hf O O O O O O O Hf O O Hf O O O O O Hf O Hf O O O O O O O Hf O Hf O Hf Hf O O O Hf O Hf Hf O O O O Ti O O Ti O Ti Ti O Be O O O O Ti O Be O Ti", "tags": "1110011111001010100011011001101010001010101110000111001010011011011101011112112112111111121112112111212211211121221112212111221212211211211122111111111111111111111111", "positions_angstrom": [[7.573, 10.236, 12.839], [4.546, 4.162, 14.629], [3.149, 1.558, 10.042], [3.596, 3.694, 6.87], [5.059, 10.08, 8.69], [8.033, 4.477, 12.393], [1.846, 5.832, 12.93], [6.264, 0.179, 11.913], [1.483, 2.384, 11.742], [2.29, 1.019, 11.373], [6.963, 6.134, 8.457], [6.933, 4.547, 8.748], [10.108, 9.799, 11.231], [4.485, 0.013, 5.479], [5.617, 6.789, 14.061], [4.47, 0.942, 7.994], [3.589, 0.539, 12.355], [0.477, 1.61, 8.137], [4.698, 9.013, 7.542], [1.615, 8.083, 7.329], [1.73, 4.713, 14.141], [9.926, 6.043, 9.642], [4.222, 6.594, 6.823], [1.244, 5.065, 11.646], [8.107, 3.587, 11.005], [10.227, 4.294, 7.479], [6.672, 10.283, 8.856], [4.804, 10.023, 11.71], [6.69, 9.041, 15.656], [5.058, 1.201, 6.476], [6.506, 4.06, 12.881], [3.952, 9.093, 6.078], [9.827, 0.071, 9.867], [4.401, 7.62, 5.542], [2.312, 8.982, 6.12], [0.42, 6.954, 7.256], [1.077, 7.174, 13.292], [8.428, 6.353, 7.755], [4.143, 2.905, 9.802], [5.656, 6.439, 7.565], [1.226, 10.249, 11.459], [4.059, 3.789, 8.417], [10.319, 9.238, 15.642], [3.491, 3.886, 10.929], [7.199, 3.242, 9.689], [4.502, 2.638, 6.026], [7.608, 0.792, 7.957], [0.862, 3.185, 7.954], [8.03, 2.126, 8.829], [8.841, 6.859, 10.591], [0.516, 0.02, 14.916], [1.857, 3.777, 10.928], [9.959, 5.845, 7.995], [2.048, 3.235, 6.854], [9.648, 8.236, 11.017], [10.395, 0.1, 8.391], [7.348, 7.0, 9.825], [1.39, 3.783, 9.381], [3.802, 5.15, 6.221], [4.458, 9.767, 10.14], [4.345, 2.331, 20.13], [8.996, 0.065, 7.528], [8.906, 4.306, 13.754], [4.273, 7.411, 13.403], [0.916, 9.347, 8.13], [5.913, 3.337, 14.194], [5.719, 2.634, 10.084], [4.228, 10.405, 15.134], [6.688, 1.162, 6.641], [3.422, 6.221, 12.697], [2.917, 7.122, 7.738], [8.418, 5.996, 11.922], [4.167, 7.431, 21.175], [2.129, 3.062, 16.995], [9.697, 7.324, 20.788], [7.224, 0.026, 24.501], [5.297, 5.631, 15.909], [10.637, 7.584, 18.044], [9.154, 5.802, 22.86], [1.832, 3.167, 19.682], [2.707, 8.172, 17.723], [10.418, 3.762, 22.119], [2.625, 2.011, 14.733], [8.988, 0.738, 18.366], [10.646, 3.732, 18.384], [7.6, 6.618, 18.435], [6.632, 2.907, 17.956], [6.219, 5.606, 19.643], [0.619, 2.125, 21.148], [5.752, 5.602, 23.37], [9.719, 2.186, 19.681], [6.127, 2.059, 21.365], [5.227, 9.78, 17.495], [4.065, 9.194, 23.328], [1.376, 6.444, 16.957], [0.276, 5.656, 21.532], [8.091, 7.38, 22.154], [4.421, 10.192, 20.53], [7.492, 0.515, 14.233], [1.909, 0.587, 19.903], [7.136, 4.604, 24.344], [10.105, 4.994, 19.712], [0.856, 7.303, 22.624], [5.984, 9.645, 23.31], [3.333, 7.034, 19.436], [7.375, 8.316, 20.538], [7.898, 2.469, 22.411], [6.738, 5.875, 21.562], [2.522, 0.189, 17.269], [4.267, 5.197, 19.855], [2.476, 2.265, 22.245], [1.968, 5.717, 18.626], [3.228, 0.337, 22.073], [6.55, 7.673, 23.48], [10.509, 4.99, 16.549], [8.975, 7.897, 19.018], [6.962, 1.158, 19.448], [6.87, 0.058, 21.693], [5.11, 3.889, 22.347], [4.818, 7.486, 16.528], [3.998, 6.334, 23.872], [3.436, 3.869, 21.249], [1.748, 8.259, 20.086], [1.292, 9.519, 18.582], [9.033, 9.06, 22.772], [10.377, 0.594, 22.216], [7.574, 1.233, 16.971], [9.389, 2.189, 24.45], [4.626, 8.592, 12.376], [2.325, 5.428, 21.838], [4.945, 1.08, 22.897], [6.162, 0.542, 15.738], [9.986, 9.768, 17.138], [8.666, 0.718, 23.331], [6.714, 3.658, 19.849], [10.712, 9.032, 21.629], [8.791, 3.845, 23.545], [7.642, 9.27, 18.201], [9.936, 9.77, 19.672], [9.155, 8.411, 14.929], [2.948, 7.461, 22.628], [1.943, 9.392, 22.376], [6.164, 9.728, 19.787], [3.11, 1.852, 18.525], [8.68, 3.483, 17.439], [5.353, 7.628, 18.942], [3.294, 8.066, 14.552], [3.188, 5.501, 16.21], [2.767, 3.88, 15.336], [6.907, 3.597, 15.47], [7.35, 8.629, 12.942], [1.096, 1.483, 15.877], [4.905, 2.006, 17.356], [3.831, 9.176, 16.476], [7.443, 7.823, 14.57], [10.292, 2.63, 15.286], [3.84, 1.141, 14.216], [0.241, 1.561, 17.585], [5.799, 4.781, 17.648], [1.077, 8.185, 15.693], [5.308, 1.844, 14.186], [9.134, 3.927, 15.608], [9.077, 10.484, 12.265], [1.786, 7.968, 14.342], [7.172, 6.592, 16.019], [6.462, 7.934, 17.358]]}, "run_times": ["melt and quench of 2 cells with the learned potential PET-MAD, 64 runs (166 atoms): 2,324 to 5,666 s each on 4 vCPUs (AMD EPYC, Intel Xeon).", "r²SCAN relaxation, 128 runs (166 atoms): 115 to 806 s each on 16 vCPUs (AMD EPYC, Intel Xeon).", "HSE06 single point, 4 runs (166 atoms): 637 to 804 s each on 16 vCPUs (AMD EPYC, Intel Xeon)."]}